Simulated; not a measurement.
{"formula": "V2W", "space_group": "P-3m1", "property": "Bader charges", "method": {"name": "r²SCAN, with Bader's analysis of the density", "program": "our DFT code", "known_error": "In our tests on over 100 crystals, our DFT code's and VASP's mean charges of an element differed by 0.01 e in the median, and by about 0.3 e at most, in perchlorates, where our DFT code's match a calculation with all the electrons."}, "notes": ["A Bader charge is not an oxidation state: in a salt it's usually smaller, and in an alloy it also counts how the atoms share the space.", "Our own script averages the atoms' charges, and gives any maximum of the density on a bond between two like atoms of a non-metal or metalloid to those atoms.", "Electrons between the atoms, as in an electride, count as an atom's unless the density has a maximum there.", "The values leave out spin–orbit coupling."], "caution": "The crystal's structure or ground state is in some doubt; see the notes after the results.", "values": {"mean_charges_e": {"V": 0.55, "W": -1.11}, "mean_basin_volumes_Å3": {"V": 11.3, "W": 19.9}}, "structure": {"cell": {"a": 4.269, "c": 2.689}, "sites": [["V", "2d", "1/3", "2/3", 0.3256], ["W", "1a", 0, 0, 0]], "relaxed_in": "r²SCAN", "starting_structure": "a calculated one from the Alexandria database"}, "ground_state": {"method": "r²SCAN", "program": "our DFT code", "energy_above_hull_meV_per_atom": 0, "magnetic_order": "ferromagnetic", "kind_of_order_is_decided_in_this_method": false}, "notes_on_the_results": {"notes": ["The remaining notes are on the crystal's structure and ground state.", "Learned potentials relaxed some other structures of this formula and put them higher, and DFT didn't calculate them, so one may still be lower.", "The magnetic order is undecided, since the lowest states are too close to rank with confidence. DFT often gives a metal weak moments that the real one lacks, so this one's may not be real."]}, "run_times": {"this_property": ["Our DFT code, r²SCAN single point with Bader charges (3 atoms, 6,075 k-points, spin-polarised): 96 s on 4 vCPUs (AMD EPYC)."]}}